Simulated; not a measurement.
{"formula": "W3O7(PO4)", "space_group": "P2_12_12_1", "property": "surface energy and work function", "of": {"face": "(0 0 1)", "termination": "O, with P at 1.47 Å, O at 1.64 Å, O at 1.81 Å, O at 2.33 Å, W at 2.52 Å, O at 3.06 Å, O at 3.19 Å, WO at 3.99 Å, O at 4.66 Å, O at 4.78 Å, O at 5.47 Å, W at 5.55 Å, O at 6.23 Å, O at 6.35 Å, W at 7.02 Å, O at 7.10 Å, O at 7.79 Å, O at 7.92 Å, WO at 8.58 Å, O at 9.38 Å, O at 9.51 Å, W at 10.06 Å, O at 10.24 Å, O at 10.77 Å, O at 10.93 Å, P at 11.11 Å, O at 11.82 Å, O at 12.58 Å, P at 13.29 Å, O at 13.46 Å, O at 13.63 Å, O at 14.15 Å, W at 14.34 Å, O at 14.88 Å, O at 15.01 Å, WO at 15.81 Å, O at 16.48 Å, O at 16.60 Å and WO at 17.33 Å beneath it as cut"}, "method": {"name": "r²SCAN on a slab", "program": "dft", "known_error": "In our r²SCAN tests, work functions were 0.2 eV too low on average and up to 0.7 (37 faces of 16 crystals), and five elements' mean surface energies within 21% of measurement; compounds' are untested."}, "notes": ["The surface stress is rough: in our test on one face of a metal, it went from 0.8 to 1.9 N/m with the mesh and the thickness.", "The cut isn't flat, but goes round some atoms.", "The cut breaks 5.7 W–O (1.96 Å) bonds per nm², for the two new faces together.", "The slab's atoms weren't shaken in DFT, so any distortion that orders the orbitals at the face may have been missed. In our tests with a U on six faces whose ions have a choice of orbitals, shaking lowered two surface energies, by 12 and 23%.", "The slab is bare and stoichiometric. A learned potential (PET-OMat) chose its cut and starting positions, from which r²SCAN relaxed it. A reconstruction may have been missed, and no other thickness was tried.", "The values leave out spin–orbit coupling."], "caution": "Some of these results are doubtful; see the notes after them.", "structure": {"cell": {"a": 5.325, "b": 6.59, "c": 23.638}, "sites": [["W", "4a", 0.2434, 0.2422, 0.0966], ["W", "4a", 0.2453, 0.5842, 0.969], ["W", "4a", 0.2454, 0.9209, 0.8405], ["P", "4a", 0.2372, 0.8853, 0.2039], ["O", "4a", 0.0168, 0.0988, 0.8691], ["O", "4a", 0.012, 0.428, 0.1364], ["O", "4a", 0.014, 0.2774, 0.3036], ["O", "4a", 0.0157, 0.7641, 0.0026], ["O", "4a", 0.026, 0.5967, 0.431], ["O", "4a", 0.0265, 0.9308, 0.5637], ["O", "4a", 0.0421, 0.2522, 0.6895], ["O", "4a", 0.2382, 0.0533, 0.766], ["O", "4a", 0.2446, 0.0771, 0.1672], ["O", "4a", 0.2441, 0.4151, 0.0344], ["O", "4a", 0.2533, 0.2441, 0.4025]], "relaxed_in": "r²SCAN", "starting_structure": "a measured one from the Crystallography Open Database", "slab": {"atoms": 60, "thickness_A": 23.6, "surface_cell": {"a": 5.32, "b": 6.59, "gamma": 90.0}}}, "values": {"surface_energy_J_per_m2": 0.96, "work_function_eV": 7.66, "tensile_surface_stress_averaged_over_directions_N_per_m": 1.8, "outer_atoms_move_out_from_slab_middle_A": {"O": 0.04}}, "ground_state": {"method": "r²SCAN", "program": "dft", "energy_above_hull_meV_per_atom": 0, "magnetic_order": "none"}, "notes_on_the_results": {"notes": ["In r²SCAN+U (U = 3 eV on W) the crystal is a metal. Here it's relaxed and cut without the U, which our slabs keep only for closed shells, or for magnets with a clear gap. The slab's d or f electrons may still have settled in other orbitals than the crystal's, which isn't checked directly.", "Another cut of this face gives 0.75 J/m².", "The remaining notes are on the crystal's structure and ground state.", "The ground state's Fermi level lies about 0.5 eV above a gap of about 1.6 eV, with 4 electrons between them for every 60 atoms."]}, "run_times": {"this_property": ["The learned potential PET-OMat, first guess at the structure, which DFT may not use (60 atoms): 24 s on 4 vCPUs (Intel Xeon).", "The learned potential PET-OMat, screening and relaxations of candidate slabs, 6 runs: from 9 s (at most 112 atoms) to 32 min (at most 200 atoms, 12 faces) on 16 vCPUs (Intel Xeon), summing to 48 min.", "r²SCAN relaxation in a fixed cell, 4 runs (cell with vacuum): from 1.9 min (60 atoms, 42 k-points, 9 steps) to 6.7 min (120 atoms, 14 k-points, 12 steps) on 16 vCPUs (AMD EPYC), summing to 15 min.", "r²SCAN single point, 7 runs: from 81 s (60 atoms, 99 k-points, cell with vacuum) to 4.3 min (60 atoms, 363 k-points) on 16 vCPUs, summing to 20 min.", "r²SCAN single point with band energies (120 atoms, 27 k-points, bands at 10 k-points, cell with vacuum): 4.4 min on 16 vCPUs (AMD EPYC).", "Together these used 23 vCPU-hours.", "These runs were for 4 cuts of its faces together."]}}